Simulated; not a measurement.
{"series": "The ions of Si(OH)3X, in the gas", "what_changes": "the ligand X", "about": "These values are gathered from the members' own records, and the series may have further members that aren't given here. A pair of members is compared in the methods that have both. The methods disagree on it if two put it in opposite orders, each by more than any stated margin, and it's otherwise too close to tell if one is within that margin. Signs are counted likewise. A percentage is null where the mean size is within the margin. Agreement between methods doesn't show that they're right.", "quantities": [{"quantity": "the vertical ionisation energy, in eV", "methods_and_checks": ["Single points in PySCF, in a triple-zeta basis with diffuse functions (quadruple zeta for CCSD(T)), on ωB97X-D3(BJ) structures, with a shared spin–orbit shift and, unless the value is vertical, zero-point energy. A member may never have been made. The check that follows covers only the members that are marked as within it. On 58 measured vertical ionisation energies of main-group molecules (all closed-shell, and mostly halides, hydrides and organics), ωB97M-V is off by a mean of 0.14 eV (1.3%), which passes the limit of 3% that was set beforehand, as do its trends."], "members": [{"member": "SiH(OH)3 (X = H)", "note": "ωB97M-V is 0.36 eV from CCSD(T) for this value, so the main value is unsure.", "ωB97M-V": 11.76, "PBE0-D3(BJ)": 11.42, "r²SCAN-D4": 11.07, "B2GP-PLYP-D3(BJ)": 11.9, "CCSD(T)": 12.11}, {"member": "SiMe(OH)3 (X = Me)", "ωB97M-V": 11.19, "PBE0-D3(BJ)": 10.85, "r²SCAN-D4": 10.52, "B2GP-PLYP-D3(BJ)": 11.25, "CCSD(T)": 11.45}, {"member": "SiF(OH)3 (X = F)", "ωB97M-V": 12.27, "PBE0-D3(BJ)": 11.9, "r²SCAN-D4": 11.49, "B2GP-PLYP-D3(BJ)": 12.39, "CCSD(T)": 12.56}, {"member": "SiCl(OH)3 (X = Cl)", "ωB97M-V": 11.77, "PBE0-D3(BJ)": 11.42, "r²SCAN-D4": 11.06, "B2GP-PLYP-D3(BJ)": 11.82, "CCSD(T)": 11.92}, {"member": "Si(OH)4 (X = OH, hydroxo)", "note": "ωB97M-V is 0.36 eV from CCSD(T) for this value, so the main value is unsure.", "ωB97M-V": 11.82, "PBE0-D3(BJ)": 11.38, "r²SCAN-D4": 10.93, "B2GP-PLYP-D3(BJ)": 11.8, "CCSD(T)": 12.19}, {"member": "Si(OH)3(OMe) (X = OMe, methoxo)", "ωB97M-V": 10.91, "PBE0-D3(BJ)": 10.64, "r²SCAN-D4": 10.27, "B2GP-PLYP-D3(BJ)": 11.06, "CCSD(T)": 11.14}, {"member": "Si(OH)3(OEt) (X = OEt, ethoxo)", "ωB97M-V": 10.65, "PBE0-D3(BJ)": 10.37, "r²SCAN-D4": 10.04, "B2GP-PLYP-D3(BJ)": 10.78, "CCSD(T)": 10.86}], "agreement": {"margin": 0.05, "all methods": {"on_each_member's_sign": {"agree": 7, "disagree": 0}, "on_each_pair's_order": {"agree": 18, "disagree": 2, "too_close_to_tell": 1}}, "PBE0-D3(BJ) against ωB97M-V": {"on_each_member's_sign": {"agree": 7, "disagree": 0}, "on_each_pair's_order": {"agree": 18, "disagree": 0, "too_close_to_tell": 3}, "mean_difference": -0.341, "mean_absolute_difference_as_percent_of_the_mean_size": 3.0, "mean_absolute_difference_in_changes_between_members_as_percent_of_their_mean_size": 9.6}, "r²SCAN-D4 against ωB97M-V": {"on_each_member's_sign": {"agree": 7, "disagree": 0}, "on_each_pair's_order": {"agree": 18, "disagree": 1, "too_close_to_tell": 2}, "mean_difference": -0.713, "mean_absolute_difference_as_percent_of_the_mean_size": 6.2, "mean_absolute_difference_in_changes_between_members_as_percent_of_their_mean_size": 16.0}, "B2GP-PLYP-D3(BJ) against ωB97M-V": {"on_each_member's_sign": {"agree": 7, "disagree": 0}, "on_each_pair's_order": {"agree": 18, "disagree": 1, "too_close_to_tell": 2}, "mean_difference": 0.09, "mean_absolute_difference_as_percent_of_the_mean_size": 0.8, "mean_absolute_difference_in_changes_between_members_as_percent_of_their_mean_size": 10.5}, "CCSD(T) against ωB97M-V": {"on_each_member's_sign": {"agree": 7, "disagree": 0}, "on_each_pair's_order": {"agree": 19, "disagree": 0, "too_close_to_tell": 2}, "mean_difference": 0.266, "mean_absolute_difference_as_percent_of_the_mean_size": 2.3, "mean_absolute_difference_in_changes_between_members_as_percent_of_their_mean_size": 13.8}}}, {"quantity": "the adiabatic ionisation energy, in eV", "methods_and_checks": ["Single points in PySCF, in a triple-zeta basis with diffuse functions (quadruple zeta for CCSD(T)), on ωB97X-D3(BJ) structures, with a shared spin–orbit shift and, unless the value is vertical, zero-point energy. A member may never have been made. Each ion has the lowest form that any start reached. Other isomers weren't searched for, and may lie lower. The check that follows covers only the members that are marked as within it. On 34 measured adiabatic ionisation energies of main-group molecules (mostly small hydrides, halides and alkyls, and none of Ga, In, Sn or Zn), ωB97M-V is off by a mean of 0.16 eV (1.6%), which passes the limit of 3% that was set beforehand, as do its trends."], "members": [{"member": "SiH(OH)3 (X = H)", "ωB97M-V": 10.63, "PBE0-D3(BJ)": 10.43, "r²SCAN-D4": 10.33, "B2GP-PLYP-D3(BJ)": 10.55, "CCSD(T)": 10.71}, {"member": "SiMe(OH)3 (X = Me)", "ωB97M-V": 9.93, "PBE0-D3(BJ)": 9.79, "r²SCAN-D4": 9.63, "B2GP-PLYP-D3(BJ)": 9.89, "CCSD(T)": 10.0}, {"member": "SiF(OH)3 (X = F)", "ωB97M-V": 11.39, "PBE0-D3(BJ)": 11.17, "r²SCAN-D4": 10.96, "B2GP-PLYP-D3(BJ)": 11.46, "CCSD(T)": 11.64}, {"member": "SiCl(OH)3 (X = Cl)", "ωB97M-V": 10.98, "PBE0-D3(BJ)": 10.79, "r²SCAN-D4": 10.67, "B2GP-PLYP-D3(BJ)": 10.99, "CCSD(T)": 11.16}, {"member": "Si(OH)4 (X = OH, hydroxo)", "ωB97M-V": 10.94, "PBE0-D3(BJ)": 10.71, "r²SCAN-D4": 10.52, "B2GP-PLYP-D3(BJ)": 11.01, "CCSD(T)": 11.19}, {"member": "Si(OH)3(OMe) (X = OMe, methoxo)", "ωB97M-V": 9.91, "PBE0-D3(BJ)": 9.73, "r²SCAN-D4": 9.58, "B2GP-PLYP-D3(BJ)": 10.02, "CCSD(T)": 10.12}, {"member": "Si(OH)3(OEt) (X = OEt, ethoxo)", "ωB97M-V": 9.69, "PBE0-D3(BJ)": 9.53, "r²SCAN-D4": 9.37, "B2GP-PLYP-D3(BJ)": 9.76, "CCSD(T)": 9.87}], "agreement": {"margin": 0.05, "all methods": {"on_each_member's_sign": {"agree": 7, "disagree": 0}, "on_each_pair's_order": {"agree": 19, "disagree": 1, "too_close_to_tell": 1}}, "PBE0-D3(BJ) against ωB97M-V": {"on_each_member's_sign": {"agree": 7, "disagree": 0}, "on_each_pair's_order": {"agree": 19, "disagree": 0, "too_close_to_tell": 2}, "mean_difference": -0.189, "mean_absolute_difference_as_percent_of_the_mean_size": 1.8, "mean_absolute_difference_in_changes_between_members_as_percent_of_their_mean_size": 5.0}, "r²SCAN-D4 against ωB97M-V": {"on_each_member's_sign": {"agree": 7, "disagree": 0}, "on_each_pair's_order": {"agree": 19, "disagree": 0, "too_close_to_tell": 2}, "mean_difference": -0.344, "mean_absolute_difference_as_percent_of_the_mean_size": 3.3, "mean_absolute_difference_in_changes_between_members_as_percent_of_their_mean_size": 7.9}, "B2GP-PLYP-D3(BJ) against ωB97M-V": {"on_each_member's_sign": {"agree": 7, "disagree": 0}, "on_each_pair's_order": {"agree": 19, "disagree": 0, "too_close_to_tell": 2}, "mean_difference": 0.03, "mean_absolute_difference_as_percent_of_the_mean_size": 0.6, "mean_absolute_difference_in_changes_between_members_as_percent_of_their_mean_size": 10.3}, "CCSD(T) against ωB97M-V": {"on_each_member's_sign": {"agree": 7, "disagree": 0}, "on_each_pair's_order": {"agree": 19, "disagree": 0, "too_close_to_tell": 2}, "mean_difference": 0.174, "mean_absolute_difference_as_percent_of_the_mean_size": 1.7, "mean_absolute_difference_in_changes_between_members_as_percent_of_their_mean_size": 11.0}}}, {"quantity": "the peak of the total cross section for ionisation by electrons, in Å²", "methods_and_checks": ["The binary-encounter-Bethe (BEB) model, on PySCF's Hartree–Fock orbitals with its threshold moved to DFT's ionisation energy, or on G₀W₀'s levels from ωB97X-D3(BJ). Both have core potentials beyond Ne. On 13 measured peak cross sections of main-group molecules (etchants, CO2 and halides of Si, Ga, Ge and Sn), BEB on Hartree–Fock's levels is off by a mean of 1.54 Å² (20.6%), and it misses the limits that were set beforehand (20% in values, 50% in their differences, and 85% of those with the right sign). On those 13, BEB on G₀W₀'s levels is off by 22.7%, and misses the limits too. On 7 more (alcohols, oxides of nitrogen and C2H2), which are too few to judge, the two are off by 12.5% and 20.6%, or 16.1% and 19.5% with a rough value for SiMe4."], "members": [{"member": "SiH(OH)3 (X = H)", "BEB on Hartree–Fock's levels": 7.88, "BEB on G₀W₀'s levels": 8.86}, {"member": "SiMe(OH)3 (X = Me)", "BEB on Hartree–Fock's levels": 10.3, "BEB on G₀W₀'s levels": 11.7}, {"member": "SiF(OH)3 (X = F)", "BEB on Hartree–Fock's levels": 8.08, "BEB on G₀W₀'s levels": 9.24}, {"member": "SiCl(OH)3 (X = Cl)", "BEB on Hartree–Fock's levels": 10.3, "BEB on G₀W₀'s levels": 11.5}, {"member": "Si(OH)4 (X = OH, hydroxo)", "BEB on Hartree–Fock's levels": 9.26, "BEB on G₀W₀'s levels": 10.3}, {"member": "Si(OH)3(OMe) (X = OMe, methoxo)", "BEB on Hartree–Fock's levels": 11.5, "BEB on G₀W₀'s levels": 13.1}, {"member": "Si(OH)3(OEt) (X = OEt, ethoxo)", "BEB on Hartree–Fock's levels": 13.9, "BEB on G₀W₀'s levels": 15.9}], "agreement": {"BEB on G₀W₀'s levels against BEB on Hartree–Fock's levels": {"on_each_member's_sign": {"agree": 7, "disagree": 0}, "on_each_pair's_order": {"agree": 20, "disagree": 0, "too_close_to_tell": 1}, "mean_difference": 1.34, "mean_absolute_difference_as_percent_of_the_mean_size": 13.2, "mean_absolute_difference_in_changes_between_members_as_percent_of_their_mean_size": 17.0}}}, {"quantity": "the mean static electronic polarisability, in Å³", "methods_and_checks": ["ωB97M-V without its VV10 term, in PySCF, with all electrons in x2c-TZVPPall and diffuse functions. The polarisability is the electronic part alone, from the dipole in small static fields. The check that follows covers only the members that are marked as within it. On 16 measured polarisabilities (of hydrides, halides, three metallocenes and OsO4), ωB97M-V is off by a mean of 0.31 Å³ (3.6%), which passes the limit of 6% that was set beforehand, as do its trends."], "members": [{"member": "SiH(OH)3 (X = H)", "ωB97M-V": 5.58}, {"member": "SiMe(OH)3 (X = Me)", "ωB97M-V": 7.27}, {"member": "SiF(OH)3 (X = F)", "ωB97M-V": 5.24}, {"member": "SiCl(OH)3 (X = Cl)", "ωB97M-V": 7.31}, {"member": "Si(OH)4 (X = OH, hydroxo)", "ωB97M-V": 5.89}, {"member": "Si(OH)3(OMe) (X = OMe, methoxo)", "ωB97M-V": 7.66}, {"member": "Si(OH)3(OEt) (X = OEt, ethoxo)", "ωB97M-V": 9.5}]}]}